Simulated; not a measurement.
{"formula": "Ba7Cl2F12", "space_group": "P-6", "property": "lattice thermal conductivity", "of": {"temperature_K": 300}, "method": {"name": "the phonons' Boltzmann equation with three-phonon, four-phonon and isotope scattering, and wave-like tunnelling between branches, on forces from r²SCAN", "program": "The DFT code, phono3py 4.13 and FourPhonon 1.3, with our own scripts for the force constants", "known_error": "In our test of r²SCAN near 300 K on 7 crystals with such strongly damped phonons, it was typically a factor of 1.4 from the measured value, and mostly too low."}, "notes": ["The crystal is taken as perfectly ordered, and any mixing of its elements on one kind of site, as in a solid solution, would usually lower the conductivity, and greatly if their masses differ widely.", "The conductivity is a mean over directions, for the perfect lattice as it is at 0 K, whether or not that survives to this temperature.", "The force constants were fitted to the forces in 68 randomly displaced supercells, with Born charges found by perturbation theory with r²SCAN.", "The strongest bonds set the cubic forces' share, which says little of a loosely held atom.", "The carriers' medians are weighted by the heat that each mode carries, and that of the free path needn't be the product of the other two. These medians follow whichever modes still carry the heat, so more scattering can raise them.", "Branches are counted from the lowest at each wavevector.", "The phonons' mesh has 325 wavevectors, and a listed mode's share of the heat is that of all its equivalent wavevectors together. The modes nearest Γ also stand for the longer waves that the mesh misses, so their shares, and those of the lowest frequencies, depend on the mesh. The four-phonon rates are sampled at random, so the lifetime and share of a mode that is scattered mostly that way can be far off.", "Tunnelling between branches is in the conductivity, and is left out of the shares of the heat and of the medians.", "An element's sites are numbered in the order in which the structure lists them.", "Wavevectors q are in the reciprocal axes of the conventional cell.", "The remaining notes are on the crystal's structure and ground state.", "The gap of a halide in r²SCAN is typically 25 to 35% too narrow, by our tests."], "caution": "Some of these results are doubtful; see the notes after them.", "structure": {"cell": {"a": 10.638, "c": 4.166}, "sites": [["Ba", "1a", 0, 0, 0], ["Ba", "3j", 0.409, 0.1095, 0], ["Ba", "3k", 0.1128, 0.7112, 0.5], ["Cl", "1c", "1/3", "2/3", 0], ["Cl", "1f", "2/3", "1/3", 0.5], ["F", "3j", 0.1217, 0.2767, 0], ["F", "3j", 0.4314, 0.3688, 0], ["F", "3k", 0.0494, 0.4358, 0.5], ["F", "3k", 0.2159, 0.1179, 0.5]], "relaxed_in": "r²SCAN", "starting_structure": "a calculated one from the Materials Project"}, "values": {"conductivity_W_per_m_K": 1.1, "conductivity_by_axis_W_per_m_K": {"a": 1.0, "b": 1.0, "c": 1.2}, "isotopically_pure_conductivity_W_per_m_K": 1.1, "conductivity_in_100_nm_grains_W_per_m_K": 0.94, "conductivity_by_axis_within_one_100_nm_grain_W_per_m_K": {"a": 0.86, "b": 0.86, "c": 1.1}, "frequency_below_which_heat_is_carried_in_100_nm_grains_cm-1": {"50%": 41, "90%": 112}, "percent_of_heat_by_the_lowest_three_branches_in_100_nm_grains": 60, "lattice_thermal_diffusivity_mm2_per_s": 0.55, "isochoric_heat_capacity_MJ_per_m3_K": 1.99, "heat_carriers": {"median_free_path_nm": 12, "median_speed_km_per_s": 2.0, "median_lifetime_ps": 5.6, "percent_of_heat_capacity_that_carries_half_the_heat": 0.56}, "frequency_below_which_heat_is_carried_cm-1": {"50%": 33, "90%": 102}, "percent_of_heat_by_frequency_cm-1": {"0 to 25": 24, "25 to 50": 41, "50 to 75": 15, "75 to 100": 9, "100 to 125": 4, "125 to 150": 1, "150 to 175": 0, "175 to 200": 1, "200 to 225": 1, "over 225": 4}, "percent_of_heat_by_branch": {"1": 17, "2": 31, "3": 19, "4": 4, "5": 2, "6": 3, "7 to 63": 25}, "modes_that_carry_the_most_heat": [{"branch": 3, "at": "q = (1/5, 0, 0)", "equivalent_wavevectors": 6, "frequency_cm-1": 31, "speed_km_per_s": 4.1, "lifetime_ps": 13, "percent_of_heat": 10.5}, {"branch": 2, "at": "q = (1/5, 0, 0)", "equivalent_wavevectors": 6, "frequency_cm-1": 16, "speed_km_per_s": 2.2, "lifetime_ps": 37, "percent_of_heat": 8.1}, {"branch": 2, "at": "q = (1/5, 0, 1/13)", "equivalent_wavevectors": 12, "frequency_cm-1": 21, "speed_km_per_s": 2.2, "lifetime_ps": 22, "percent_of_heat": 7.6}, {"branch": 1, "at": "q = (1/5, 0, 1/13)", "equivalent_wavevectors": 12, "frequency_cm-1": 20, "speed_km_per_s": 2.1, "lifetime_ps": 12, "percent_of_heat": 4.1}, {"branch": 3, "at": "q = (1/5, 0, 1/13)", "equivalent_wavevectors": 12, "frequency_cm-1": 39, "speed_km_per_s": 3.6, "lifetime_ps": 3.5, "percent_of_heat": 3.4}, {"branch": 3, "at": "q = (0, 0, 1/13)", "equivalent_wavevectors": 2, "frequency_cm-1": 25, "speed_km_per_s": 4.0, "lifetime_ps": 14, "percent_of_heat": 3.0}, {"branch": 1, "at": "q = (1/5, 0, 0)", "equivalent_wavevectors": 6, "frequency_cm-1": 16, "speed_km_per_s": 2.1, "lifetime_ps": 13, "percent_of_heat": 2.6}, {"branch": 2, "at": "q = (1/5, 0, 2/13)", "equivalent_wavevectors": 12, "frequency_cm-1": 31, "speed_km_per_s": 2.0, "lifetime_ps": 9.8, "percent_of_heat": 2.4}], "heat_capacity_weighted_anharmonic_linewidth_percent_of_frequency": 5.2, "cubic_forces_at_classical_thermal_displacements_percent_of_harmonic": 21, "four_phonon_percent_of_heat_carrying_phonons_scattering": 16, "tunnelling_percent_of_conductivity": 29}, "ground_state": {"method": "r²SCAN", "program": "dft", "energy_above_hull_meV_per_atom": 2, "magnetic_order": "none"}, "notes_on_the_results": {"notes": ["The conductivity would be 15% higher without four-phonon scattering, and unchanged in the relaxation-time approximation.", "Our own correction for the longest sound waves, which phono3py's mesh samples poorly, gives 12% of the conductivity.", "The grains' walls are taken to scatter every phonon. The conductivity in grains includes 0.32 W/(m K) of tunnelling, which was calculated again with the walls' scattering added to the modes' widths. The values by axis within one grain include tunnelling.", "Tunnelling isn't calculated again for the mean values without four-phonon scattering and with one isotope of each element, but is held at 0.32 W/(m K).", "By the fitted force constants, the lowest optical mode at Γ is 42 cm⁻¹, moving the atoms mostly along c, with 97% of its kinetic energy on Ba (81% on Ba1 and 15% on Ba2); and the lowest mode of the waves that double the cell, at M, is 33 cm⁻¹, moving the atoms mostly along c, with 88% of its kinetic energy on Ba (59% on Ba1 and 21% on Ba3) and 11% on F. Under 40 cm⁻¹ the fit can be off by tens of cm⁻¹, and can hide a weak instability. A mode can be low because its atoms are heavy, so these shares needn't show which atom is held most loosely.", "At 300 K its phonons are strongly damped. Heat then also shifts their frequencies, which is left out, and can change the value by a third or more.", "A separate calculation of its harmonic spectrum, by frozen waves, found no imaginary mode at its own wavevectors."]}, "run_times": {"this_property": ["Drawing of randomly displaced supercells: 2 s on 4 vCPUs (AMD EPYC).", "r²SCAN single point, 70 runs: from 8 s (63 atoms, 4 k-points) to 25 s (105 atoms, 4 k-points) on 16 vCPUs (AMD EPYC), summing to 16 min.", "r²SCAN single point, 2 runs (63 atoms, 3 k-points): 17 to 19 s each on 4 vCPUs (AMD EPYC).", "r²SCAN DFPT permittivity and Born charges with their ground state (21 atoms, 54 k-points, further k-points of its own for the field's response): 19 s on 16 vCPUs (AMD EPYC).", "phono3py and FourPhonon, phonon Boltzmann transport with three-phonon scattering and randomly sampled four-phonon processes, after a fit of force constants to given forces (21 atoms, 325 three-phonon q-points): 3.8 min on 16 vCPUs (AMD EPYC).", "Together these used 5.5 vCPU-hours."]}}